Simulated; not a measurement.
{"formula": "Ta4Sn", "space_group": "C2/m", "property": "relaxed structure and formation energy", "method": {"name": "r²SCAN", "program": "dft", "known_error": "On alloys and other crystals with few anions or none in our tests, it missed measured formation enthalpies by 0.05 eV per atom and volumes by 1.5% on average. Its competing phases and elements may have used any of our builds. Put on one zero, their energies agreed within 0.13 meV per atom in nine of ten, but about one magnetic run in fifty ended in another state."}, "notes": ["A learned potential took the relaxation's first steps, and DFT finished it. No distortion of lower symmetry was looked for, except any that an order of spins or orbitals brings, so the crystal may be unstable against one.", "The values with spin–orbit coupling rest on a further run, with no atom moved. All the others leave it out.", "The hull is built from a list of measured and predicted phases of these elements, in the same method. Most of those were relaxed by a learned potential and then loosely by DFT, which in a few left the potential's cell as it was.", "In our tests the cohesive energies of 22 transition metals missed by 0.4 eV per atom on average, and a compound carries its elements' errors in proportion.", "The states at the Fermi level are averaged over about 0.1 eV.", "A label such as Ta1 counts that element's sites, in the structure's order.", "The formation energy is relative to bcc Ta and grey Sn.", "Our list of phases has no other structure of this formula, so none was compared.", "r²SCAN puts grey tin, the reference for Sn, about 0.1 eV per atom too far below white tin, the metal (against the real difference in Mehl et al., arXiv:2010.07168). So a metal's formation energy can be about 0.1 eV too high for each Sn atom, as our fit to measured intermetallics also finds, with a wide scatter. That changes its energy above the hull only where elemental Sn is a competing phase."], "structure": {"cell": {"a": 13.611, "b": 4.742, "c": 2.933, "beta": 98.52}, "sites": [["Ta", "4i", 0.2052, 0, 0.8054], ["Ta", "4i", 0.3962, 0, 0.598], ["Sn", "2a", 0, 0, 0]], "relaxed_in": "r²SCAN", "before_relaxation": {"source": "a calculated one from the Alexandria database", "space_group": "C2/m", "cell": {"a": 13.686, "b": 4.764, "c": 2.95, "beta": 98.79}, "sites": [["Ta", "4i", 0.2055, 0, 0.8045], ["Ta", "4i", 0.3956, 0, 0.599], ["Sn", "2a", 0, 0, 0]]}}, "values": {"formation_energy_eV_per_atom": 0.037, "energy_above_hull_meV_per_atom": 127, "cohesive_energy_eV_per_atom": 6.98, "band_gap_eV": 0.0, "states_at_fermi_level_per_eV_per_atom": 0.83, "unenhanced_sommerfeld_coefficient_mJ_per_K2_per_mol_of_atoms": 1.95, "density_g_per_cm3": 14.95, "volume_Å3_per_atom": 18.72, "magnetic_order": "none", "formation_energy_with_spin_orbit_eV_per_atom": 0.031, "band_gap_with_spin_orbit_eV": 0.0, "states_at_fermi_level_with_spin_orbit_per_eV_per_atom": 0.86, "dimensions_of_bonding": 3, "is_polar": false, "nearest_neighbours_Å": {"Ta–Ta": 2.76, "Ta–Sn": 2.92}, "neighbours": {"Ta1": "12 Ta at 2.76 to 3.36 Å and 2 Sn at 2.93 and 3.38 Å", "Ta2": "10 Ta at 2.76 to 3.40 Å and 4 Sn (2 at 2.92 and 2 at 3.38 Å)", "Sn": "12 Ta (4 at 2.92, 2 at 2.93 and 6 at 3.38 Å) and 2 Sn at 2.93 Å"}, "lowest_mixture_of_other_formulas": [{"formula": "Ta13Sn3", "space_group": "Pmmm", "share_of_atoms": 0.985, "formation_energy_eV_per_atom": -0.091, "structure_is_from": "our own calculations"}, {"formula": "Sn", "share_of_atoms": 0.015}], "energy_above_that_mixture_meV_per_atom": 127}, "notes_on_the_results": {"notes": ["No lower state came from starting with parallel or opposed spins."]}, "run_times": {"relaxation_and_ground_state": ["The learned potential PET-MAD, first guess at the structure, which DFT may not use (5 atoms): 13 s on 4 vCPUs (AMD EPYC).", "r²SCAN single point, 12 runs: from 8 s (5 atoms, 96 k-points, spin-polarised) to 37 s (5 atoms, 360 k-points, spin-polarised, light settings) on 4 vCPUs, summing to 2.8 min.", "r²SCAN relaxation (5 atoms, 400 k-points, 7 steps): 14 s on 4 vCPUs (AMD EPYC 9R45).", "r²SCAN single point with band energies (5 atoms, 480 k-points, bands at 622 k-points): 25 s on 4 vCPUs (Intel Xeon Platinum 8488C).", "r²SCAN single point with density of states (5 atoms, 216 k-points, 1,728-point k-mesh for the density of states): 11 s on 4 vCPUs (AMD EPYC 9R45).", "r²SCAN+SOC single point with density of states (5 atoms, 216 k-points, 1,728-point k-mesh for the density of states): 2.0 min on 4 vCPUs (Intel Xeon Platinum 8259CL).", "Together these used 23 vCPU-minutes."]}}